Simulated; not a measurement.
{"formula": "WC", "space_group": "P-6m2", "property": "sound speeds, the Debye temperature, and rough estimates of the thermal conductivity", "method": {"name": "Christoffel's equation for sound, starting from the crystal as relaxed in r²SCAN+D3", "program": "dft", "run_in": "r²SCAN+D3", "by_quantity": ["Debye temperature, longitudinal speed of sound, transverse speed of sound: r²SCAN+D3, from the elastic constants"], "in_general": "The elastic constants, from strained cells in the ground state's own method, give the speeds and the Debye temperature. Cahill's model gives the conductivity of a glass, and Slack's formula a rough one for the crystal, with no scattering calculated and the anharmonicity guessed from Poisson's ratio. In our test on 51 measured crystals, with r²SCAN's elastic constants, Slack's was typically off by a factor of 2.6, either way. The ground state's own program gives the stresses. Our own scripts fit the elastic constants to them, and apply the published formulas."}, "structure": {"cell": {"a": 2.904, "c": 2.829}, "sites": [["W", "1a", 0, 0, 0], ["C", "1d", "1/3", "2/3", 0.5]], "relaxed_in": "r²SCAN+D3", "starting_structure": "a measured one from the Crystallography Open Database"}, "values": {"longitudinal_sound_speed_of_a_polycrystal_in_km/s": 7.2, "shear_sound_speed_of_a_polycrystal_in_km/s": 4.39, "Debye_mean_of_the_sound_speeds_in_km/s": 4.83, "highest_sound_speed_in_any_direction_in_km/s": 8.04, "lowest_sound_speed_in_any_direction_in_km/s": 4.0, "acoustic_impedance_of_a_polycrystal_in_MRayl": 113.4, "Debye_temperature_from_the_elastic_constants_in_K": 660, "least_lattice_thermal_conductivity_at_300_K_by_Cahill's_model_in_W/(m_K)": 1.45, "lattice_thermal_conductivity_at_300_K_by_Slack's_formula_in_W/(m_K)": null}, "notes_on_the_results": {"notes": ["Sound, from the elastic constants by the DFT code's r²SCAN+D3: in a polycrystal 7.20 km/s lengthwise and 4.39 in shear, from a bulk modulus of 412 GPa, a shear modulus of 303 GPa and a density of 15.74 g/cm³. Its acoustic impedance is 113.4 MRayl.", "The three waves' speeds in km/s are 6.91, 4.53 and 4.00 along a; 8.04, 4.53 and 4.53 along c. Over all directions they range from 4.00 to 8.04.", "Debye temperature: 660 K, from a mean speed of 4.83 km/s, which is over the single crystal's directions and weights the slowest waves most.", "Cahill's model gives 1.45 W/(m K) at 300 K for the conductivity that its lattice would have as a glass, which is roughly the least that it could have.", "In r²SCAN+D3 it is a metal, whose electrons carry and scatter heat, so Slack's estimate is left out."]}, "run_times": {"this_calculation": ["r²SCAN+D3 relaxation in a fixed cell for the elastic constants, 4 runs (2 atoms, 22,736 k-points): from 6 s (1 step) to 3.2 min (4 steps) on 16 vCPUs (Intel Xeon), summing to 4.1 min."]}}